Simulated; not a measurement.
{"formula": "La2N2S", "space_group": "C2/c", "property": "orbital make-up of the electronic states", "method": {"name": "r²SCAN, with Löwdin's projections of the states", "program": "our DFT code", "known_error": "In our tests on 61 crystals, our DFT code and VASP agreed within 0.05 eV on a centre and 1 point on a share nine times in ten, but another choice of orbitals often changes a share by 10 to 60% of itself, and typically moves a centre by 0.1 eV, or by 0.3 for an early metal's d and 0.7 for a metal's p."}, "notes": ["Our DFT code projects the states on free atoms' orbitals, made orthogonal by Löwdin's method, and our own script averages over energy, so counts and shares are approximate.", "A shell's centre is the mean energy of the middle 80% of its filled states, over all its element's atoms, and its marks are the means around their 10% and 90% points. Its count includes its share of the bonds, so a formally empty shell has one too.", "What a shell has below the lowest energy that is counted, as in the 2s bands of N, O and F, is left out, so its count can be short.", "Energies are from the valence-band top, and states are counted down to −12 eV. A shell may have gaps between its marks, so its centre is a mean and needn't be a level. Weight in a distant band can pull a mark far out, and the centre too.", "The shares of the highest filled and the lowest empty state are means over any states that are degenerate with them. Those within 0.3 eV can differ, since a flatter band nearby can outweigh that state.", "The rest of the states lies in shells that aren't named, such as most elements' outer s, or in no orbital, as between the atoms. Most metals' empty p shells aren't projected on, so their neighbours' counts and shares take in part of that weight.", "The d shell of La is wide enough to take in part of the neighbours' states, so its weight in the filled states can be too high.", "The f shell of La is empty in the free atom, so its count is mixed in from other states, and its weight in the filled states depends much on the projection.", "r²SCAN puts the empty f levels of La too low, so their share of the lowest empty states can be too high."], "values": {"filled_shells": {"La 5d": {"electrons_per_atom": 1.5, "centre_eV": -3.61, "lower_mark_eV": -7.2, "upper_mark_eV": -1.3}, "La 4f": {"electrons_per_atom": 0.3, "centre_eV": -2.31, "lower_mark_eV": -6.4, "upper_mark_eV": -0.3}, "N 2p": {"electrons_per_atom": 3.5, "centre_eV": -4.51, "lower_mark_eV": -6.4, "upper_mark_eV": -1.0}, "S 3p": {"electrons_per_atom": 4.7, "centre_eV": -3.51, "lower_mark_eV": -4.3, "upper_mark_eV": -2.8}}, "shares_within_0.3_eV_of_the_valence_band_top_percent": {"N 2p": 74, "La 4f": 17, "La 5d": 5, "S 3p": 1, "the rest": 4}, "shares_within_0.3_eV_of_the_conduction_band_bottom_percent": {"La 5d": 66, "La 4f": 22, "N 2p": 5, "S 3p": 2, "the rest": 6}, "shares_of_the_highest_filled_state_percent": {"N 2p": 77, "La 4f": 18, "S 3p": 2, "the rest": 3}, "shares_of_the_lowest_empty_state_percent": {"La 5d": 63, "La 4f": 24, "N 2p": 4, "the rest": 9}}, "structure": {"cell": {"a": 13.891, "b": 4.204, "c": 6.689, "beta": 101.44}, "sites": [["La", "8f", 0.1432, 0.2147, 0.146], ["N", "8f", 0.221, 0.366, 0.5303], ["S", "4e", 0, 0.7248, 0.25]], "relaxed_in": "r²SCAN", "starting_structure": "a calculated one from the Alexandria database"}, "ground_state": {"method": "r²SCAN", "program": "our DFT code", "energy_above_hull_meV_per_atom": 0, "magnetic_order": "none"}, "notes_on_the_results": {"notes": ["The remaining notes are on the crystal's structure and ground state.", "At its size, the gap in r²SCAN is typically 20 to 40% too narrow, by our tests, and can be under half the real one."]}, "run_times": {"this_property": ["Our DFT code, r²SCAN single point with density of states (10 atoms, 245 k-points, 1,764-point k-mesh for the density of states): 33 s on 16 vCPUs (AMD EPYC)."]}}